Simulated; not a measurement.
{"formula": "TaRhCu", "space_group": "Imm2", "property": "orbital make-up of the electronic states", "method": {"name": "r²SCAN, with Löwdin's projections of the states", "program": "our DFT code", "known_error": "In our tests on 61 crystals, our DFT code and VASP agreed within 0.05 eV on a centre and 1 point on a share nine times in ten, but another choice of orbitals often changes a share by 10 to 60% of itself, and typically moves a centre by 0.1 eV, or by 0.3 for an early metal's d and 0.7 for a metal's p."}, "notes": ["Our DFT code projects the states on free atoms' orbitals, made orthogonal by Löwdin's method, and our own script averages over energy, so counts and shares are approximate.", "A shell's centre is the mean energy of the middle 80% of its filled states, over all its element's atoms, and its marks are the means around their 10% and 90% points. Its count includes its share of the bonds, so a formally empty shell has one too.", "Energies are from the Fermi level, and states are counted down to −12 eV, or −17 for Ta 5d. A shell may have gaps between its marks, so its centre is a mean and needn't be a level. Weight in a distant band can pull a mark far out, and the centre too.", "Densities of states are of both spins, and are converged to about 5%, except beside narrow peaks and in dips. Those at the Fermi level are averaged over about 0.1 eV, so beside a steep edge they take in its tail.", "The rest of the states lies in shells that aren't named, such as most elements' outer s, or in no orbital, as between the atoms. Most metals' empty p shells aren't projected on, so their neighbours' counts and shares take in part of that weight.", "These states are calculated without spin–orbit coupling, which would split Ta 5d."], "values": {"filled_shells": {"Ta 5d": {"electrons_per_atom": 4.0, "centre_eV": -2.9, "lower_mark_eV": -5.4, "upper_mark_eV": -0.5}, "Rh 4d": {"electrons_per_atom": 8.3, "centre_eV": -3.07, "lower_mark_eV": -5.1, "upper_mark_eV": -1.3}, "Cu 3d": {"electrons_per_atom": 9.6, "centre_eV": -3.44, "lower_mark_eV": -4.7, "upper_mark_eV": -2.0}}, "states_at_the_fermi_level_per_eV_per_atom": 0.58, "mean_states_per_eV_per_atom_in_ranges_from_the_fermi_level": {"−1.5 to 0 eV": 0.68, "−0.3 to 0 eV": 0.58, "0 to 0.3 eV": 0.53, "0 to 1.5 eV": 0.52}, "shares_at_the_fermi_level_percent": {"Ta 5d": 51, "Rh 4d": 28, "Cu 3d": 6, "the rest": 14}, "states_at_the_fermi_level_per_eV_per_atom_of_its_element": {"Ta 5d": 0.88, "Rh 4d": 0.49, "Cu 3d": 0.11}}, "structure": {"cell": {"a": 2.885, "b": 3.648, "c": 8.177}, "sites": [["Ta", "2a", 0, 0, 0], ["Rh", "2a", 0, 0, 0.3291], ["Cu", "2a", 0, 0, 0.6681]], "relaxed_in": "r²SCAN", "starting_structure": "a calculated one from the Alexandria database"}, "ground_state": {"method": "r²SCAN", "program": "our DFT code", "energy_above_hull_meV_per_atom": 21, "magnetic_order": "none"}, "notes_on_the_results": {"notes": ["Within 1.5 eV of the Fermi level the density of states, per eV and atom and averaged over about 0.1 eV, is highest (1.51) at −1.45 eV. Within 1.5 eV of the Fermi level it is lowest (0.40) at −0.90 eV."]}, "run_times": {"this_property": ["Our DFT code, r²SCAN single point with density of states (3 atoms, 13×13×13 k-mesh, 24×24×24 k-mesh for the density of states): 25 s on 16 vCPUs (AMD EPYC)."]}}